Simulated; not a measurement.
{"formula": "Ba4InIrO8", "space_group": "Cmmm", "property": "surface energy and band edges", "of": {"face": "(1 1 1)", "termination": "O, with 2 Ba at 0.48 Å beneath it as cut"}, "method": {"name": "r²SCAN on a slab, with HSE06 for the band edges that are marked so", "program": "dft", "known_error": "Magnets with a gap are untested, and on ten faces of other crystals ionisation energies were on average 0.8 eV too low in r²SCAN and 0.4 eV off in HSE06, and up to 1.7 and 1.1 too low."}, "notes": ["The slab was started in the crystal's magnetic order, and no other was tried at the face.", "The moments are sizes, for each element's outermost atoms, however deep those lie. Each is within a sphere whose radius is about 0.4 of its atom's shortest bond, so a change in that bond at the face changes the value by that alone.", "The cut parts a slightly buckled plane of atoms, and a face that ends in the whole plane can have very different values.", "The cut breaks 27.8 Ba–O (2.78 to 2.96 Å) and 3.5 In–O (2.18 Å) bonds per nm², for the two new faces together.", "The slab's atoms weren't shaken in DFT, so any distortion that orders the orbitals at the face may have been missed. In our tests with a U on six faces whose ions have a choice of orbitals, shaking lowered two surface energies, by 12 and 23%.", "The slab is bare and stoichiometric. A learned potential (PET-OMat) chose its cut and starting positions, from which r²SCAN relaxed it, with its middle held. A reconstruction may have been missed.", "The values leave out spin–orbit coupling.", "The remaining notes are on the crystal's structure and ground state.", "The magnetic orders were compared without spin–orbit coupling, which is strong on Ir, and can change which is lowest.", "r²SCAN can choose the wrong magnetic order, or give one to a crystal that really has none."], "caution": "The crystal's structure or ground state is in some doubt; see the notes after the results.", "structure": {"cell": {"a": 5.904, "b": 13.144, "c": 5.906}, "sites": [["Ba", "4i", 0, 0.3572, 0], ["Ba", "4j", 0, 0.1421, 0.5], ["In", "2a", 0, 0, 0], ["Ir", "2c", 0.5, 0, 0.5], ["O", "4i", 0, 0.1606, 0], ["O", "4j", 0, 0.3515, 0.5], ["O", "8o", 0.2582, 0, 0.2645]], "relaxed_in": "r²SCAN", "starting_structure": "a guess, made by putting other elements into another crystal's structure, and relaxing or resizing it with learned potentials", "slab": {"atoms": 84, "thickness_A": 23.9, "surface_cell": {"a": 7.2, "b": 8.35, "gamma": 106.8}}}, "values": {"surface_energy_J_per_m2": 0.93, "ionisation_energy_eV": 2.55, "electron_affinity_eV": 2.22, "ionisation_energy_hse06_eV": 3.46, "electron_affinity_hse06_eV": 1.88, "gap_at_face_eV": 0.34, "tensile_surface_stress_averaged_over_directions_N_per_m": 0.4, "outer_atoms_move_out_from_slab_middle_A": {"O": -0.13}, "moment_within_spheres_of_topmost_atoms_μB": {"Ir": 0.74}, "their_moment_within_spheres_in_the_crystal_μB": {"Ir": 0.83}}, "ground_state": {"method": "r²SCAN", "program": "dft", "energy_above_hull_meV_per_atom": 0, "magnetic_order": "antiferromagnetic"}, "notes_on_the_results": {"notes": ["The remaining notes are on the crystal's structure and ground state.", "Without a U, the gap in r²SCAN of a compound with moments on an open d shell can be several times too narrow.", "By the formula's charges, its Ir has four 5d electrons, and in an octahedron spin–orbit coupling usually leaves such an ion with no moment (J = 0). So the real crystal may well have no moments on Ir, and no order of them. In our tests K₂OsBr₆ and Ba₂YIrO₆ kept their moments even with the coupling, though both are really non-magnetic (Warzanowski et al., doi:10.1103/PhysRevB.108.125120, 2023; and Hammerath et al., arXiv:1707.06027, 2017)."]}, "run_times": {"this_property": ["The learned potential PET-OMat, first guess at the structure, which DFT may not use (28 atoms): 11 s on 4 vCPUs (AMD EPYC).", "The learned potential PET-OMat, screening and relaxations of candidate slabs, 5 runs: from 11 s (at most 96 atoms) to 4.4 min (at most 200 atoms, 6 faces) on 16 vCPUs (AMD EPYC), summing to 13 min.", "r²SCAN relaxation in a fixed cell, 6 runs (spin-polarised, cell with vacuum): from 35 s (56 atoms, 9 k-points, 5 steps) to 12 min (112 atoms, 12 k-points, 6 steps) on 16 vCPUs (AMD EPYC), summing to 28 min.", "r²SCAN relaxation in a fixed cell (168 atoms, 12 k-points, spin-polarised, cell with vacuum, 7 steps): 16 min on 32 vCPUs (AMD EPYC).", "r²SCAN single point, 13 runs (spin-polarised): from 13 s (56 atoms, 4 k-points, cell with vacuum) to 16 min (168 atoms, 9 k-points, cell with vacuum) on 16 vCPUs (AMD EPYC), summing to 47 min.", "r²SCAN single point, 2 runs (168 atoms, 20 k-points, spin-polarised, cell with vacuum): 20 to 24 min each on 32 vCPUs (Intel Xeon).", "r²SCAN single point with band energies, 4 runs (spin-polarised): from 8 s (28 atoms, 18 k-points, bands at 1 k-point) to 7.0 min (84 atoms, 16 k-points, bands at 20 k-points, cell with vacuum) on 16 vCPUs (AMD EPYC), summing to 9.8 min.", "r²SCAN single point with band energies (168 atoms, 20 k-points, bands at 14 k-points, spin-polarised, cell with vacuum): 28 min on 32 vCPUs (Intel Xeon).", "HSE06 single point with band energies (28 atoms, 18 k-points, bands at 3 k-points, spin-polarised): 62 s on 16 vCPUs (AMD EPYC).", "HSE06 single point, 2 runs (56 atoms, spin-polarised, cell with vacuum): 3.7 min (4 k-points) and 4.4 min (6 k-points) on 16 vCPUs (AMD EPYC).", "HSE06 single point (112 atoms, 4 k-points, spin-polarised, cell with vacuum): 32 min on 32 vCPUs (Intel Xeon).", "Together these used 93 vCPU-hours.", "These runs were for 3 cuts of its faces together."]}}